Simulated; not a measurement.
{"material": "amorphous Si₆₉Ca₃₁ oxynitride with 50% N", "nominal_atomic_percent": {"Ca": 13.18, "N": 28.74, "O": 28.74, "Si": 29.34}, "how_its_cells_were_made": "The learned potential PET-MAD-S 1.6 cooled 6 melts of about 100 atoms (starting temperature 3600 to 4100 K) at 78 to 90 K/ps, with its pressure corrected to DFT's, to 45% of their starting temperature, and then to 300 K in a few ps. VASP, in r²SCAN+rVV10 without spin, then relaxed each glass's atoms and volume at 0 K. Springs kept the hot anions from pairing. So fast a quench leaves more disorder than a real glass has, and the composition may really crystallise or unmix.", "cell": "Number 6 of 6. One cell's values scatter about the glass's.", "atoms_in_the_cell": {"Ca": 13, "N": 28, "O": 29, "Si": 29}, "structure": {"method": "A learned potential's quench, last relaxed in r²SCAN+rVV10 by our DFT code.", "cubic_cell_side_angstrom": 10.839, "positions_angstrom": {"Ca": [[7.91, 8.3, 7.94], [1.01, 2.13, 5.74], [5.48, 5.22, 10.19], [10.62, 2.99, 0.27], [0.53, 4.73, 3.7], [10.31, 8.67, 0.13], [10.29, 4.64, 7.68], [4.14, 7.57, 6.97], [3.16, 3.01, 1.75], [4.41, 9.31, 10.0], [7.01, 7.82, 1.48], [8.22, 10.73, 5.05], [8.27, 4.89, 5.16]], "N": [[3.56, 3.99, 6.32], [0.84, 9.98, 1.78], [7.33, 1.02, 1.27], [3.05, 8.22, 1.66], [1.85, 5.1, 8.36], [7.46, 10.78, 8.46], [3.76, 10.3, 3.51], [7.03, 5.69, 2.97], [4.78, 1.77, 4.99], [5.14, 3.89, 3.81], [3.66, 3.16, 8.87], [1.04, 0.29, 4.44], [2.72, 9.08, 8.25], [5.95, 3.13, 8.11], [1.19, 1.67, 1.83], [4.21, 5.39, 1.68], [3.46, 10.21, 5.86], [4.55, 0.44, 8.26], [8.01, 2.45, 9.82], [5.49, 9.71, 1.4], [0.4, 8.17, 6.64], [6.59, 3.87, 1.16], [10.48, 5.3, 9.98], [10.51, 6.62, 4.72], [9.54, 0.87, 2.78], [1.68, 8.5, 4.04], [9.27, 3.77, 2.21], [2.48, 6.49, 5.78]], "O": [[1.78, 0.69, 7.5], [0.87, 4.32, 6.01], [4.96, 7.28, 0.01], [0.18, 9.93, 8.74], [1.88, 3.67, 10.79], [5.19, 1.7, 2.34], [7.49, 2.42, 3.93], [0.45, 7.27, 1.72], [5.41, 1.89, 10.49], [8.35, 5.93, 0.77], [8.42, 3.57, 7.13], [2.46, 6.3, 10.69], [5.7, 8.86, 8.05], [6.32, 0.01, 3.73], [0.75, 7.57, 9.28], [8.68, 8.75, 5.77], [8.89, 6.44, 6.86], [6.07, 10.52, 6.06], [7.77, 5.03, 9.25], [2.46, 3.25, 3.99], [4.91, 5.64, 8.01], [9.38, 0.33, 10.68], [3.23, 10.75, 0.79], [9.95, 2.89, 4.6], [8.68, 7.52, 9.81], [0.84, 2.63, 8.61], [1.29, 0.76, 10.17], [9.87, 1.16, 8.29], [8.58, 9.4, 1.58]], "Si": [[1.16, 7.39, 5.24], [1.41, 8.36, 2.34], [8.94, 5.95, 10.09], [8.76, 0.13, 1.38], [9.74, 7.52, 5.94], [5.84, 2.33, 3.76], [1.18, 6.05, 9.7], [3.9, 9.68, 1.95], [4.89, 2.0, 8.95], [6.01, 10.44, 7.71], [6.05, 0.27, 2.11], [3.1, 10.54, 7.49], [0.6, 0.78, 8.69], [0.45, 0.52, 2.9], [9.08, 2.49, 3.3], [1.06, 8.7, 8.12], [6.85, 2.37, 0.33], [2.06, 3.55, 9.2], [2.34, 10.04, 4.51], [1.65, 0.37, 0.85], [4.57, 4.11, 7.68], [3.85, 3.27, 4.81], [4.81, 0.04, 4.88], [8.58, 0.87, 9.26], [7.95, 4.76, 1.85], [2.18, 5.07, 6.59], [3.63, 6.78, 0.89], [5.58, 4.89, 2.5], [7.57, 3.53, 8.48]]}}, "density": {"method": "The volume that VASP's r²SCAN+rVV10 gave after the learned potential's quench.", "known_error": "It was 4% from the measured density (root mean square) in 45 oxide glasses and dense films.", "g_per_cm3": 2.86}, "thermal_conductivity": {"method": "Calculated by the harmonic theory of Allen and Feldman, in r²SCAN+rVV10 without spin, by our plane-wave PAW DFT code. That relaxed the cell's atoms again at its volume, to 0.003 eV/Å, and found its force constants by perturbation theory, at 500 eV and Γ. They were interpolated to 4×4×4 wavevectors, with the long-ranged forces of the Born charges. A mode's diffusivity sums its couplings to the others by the heat flux, and we gave that sum's delta function a Gaussian's standard deviation of 1.5 meV, which is four spacings of the lower half of the modes. The modes have Bose–Einstein statistics, and the structure is frozen at every temperature. Anharmonicity, the long free paths of sound waves, any electrons' heat and a film's interfaces are left out.", "known_error": "It usually reads low, and it failed its check on films. For about 55 bulk oxide glasses at room temperature, it gave a median 0.8 of the measured value, and 0.65 to 1.1 for eight in ten. About a quarter of those were measured as diffusivities, which we multiplied by our own heat capacities. For 19 oxide and nitride films the median was 0.8 too, but that range was 0.5 to 1.6, and it predicted the changes between one laboratory's films no better than assuming none. In–Zn and In–Ga–Zn oxides read 0.45 to 0.75, and no oxide of Hf or Zr could be checked. Other temperatures are nearly unchecked, and the cold values can be much lower still, as Si₃N₄'s was at 100 K.", "at_300_k_w_per_m_k": 0.952, "along_x_y_and_z_at_300_k_w_per_m_k": [1.03, 0.91, 0.922], "by_temperature_w_per_m_k": {"100 K": 0.431, "150 K": 0.629, "200 K": 0.771, "250 K": 0.875, "300 K": 0.952, "400 K": 1.06, "500 K": 1.12, "600 K": 1.16}}, "dielectric_response": {"method": "Perturbation theory in r²SCAN+rVV10 by our DFT code, on a shifted 2×2×2 mesh, with the ions' part from the harmonic modes at Γ. One soft mode can dominate that part in a cell.", "known_error": "These weren't themselves checked against measurements. In 356 oxide cells both constants were a median 2% above those of a method in VASP, whose static constant erred by about 25% against measured oxides. That one was 1.6 to 1.8 times too high for five of nine films with much La or Zr, and only 0.4 to 0.6 of the four highest measured constants, those of Nb₂O₅, SrTa₂O₆, LaLuO₃ and a bismuth borate.", "electronic_dielectric_constant": 3.26, "static_dielectric_constant": 9.41, "mean_born_charges_e": {"Ca": 2.42, "N": -2.29, "O": -1.97, "Si": 3.09}}, "run_times": ["r²SCAN+rVV10 relaxation, perturbation theory with a field and Allen–Feldman sums in our DFT code (99 atoms): 384 s on 16 vCPUs (AMD EPYC)."]}